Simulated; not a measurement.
{"formula": "VB2", "space_group": "P6/mmm", "property": "relaxed structure and ground state", "method": {"name": "rev-vdW-DF2", "program": "VASP 6.6.1", "in_general": "The crystal is relaxed with density functional theory in VASP, a plane-wave PAW code, using rev-vdW-DF2, a nonlocal van der Waals functional, with spin. DFT starts from a learned potential's guess (PET-MAD or PET-OMat) where that lies near the starting structure, and from the starting structure too where the guess goes far. A few collinear magnetic orders are tried wherever a moment survives, and the relaxation keeps the starting symmetry unless such an order lowers it. All this is at 0 K, for perfectly ordered crystals, without zero-point energy, spin–orbit coupling or a Hubbard U. VASP gives the energies, forces and stresses, and our own optimiser moves the atoms and the cell, with the stress corrected for the finite cutoff."}, "values": {"volume_Å3_per_atom": 7.79, "density_g_per_cm3": 5.16, "formation_energy_eV_per_atom": -0.751, "band_gap_eV": 0.0, "magnetic_order": "none"}, "structure": {"cell": {"a": 2.989, "c": 3.019}, "sites": [["V", "1a", 0, 0, 0], ["B", "2d", "1/3", "2/3", 0.5]], "relaxed_in": "rev-vdW-DF2", "starting_structure": "a measured one from the Crystallography Open Database", "before_relaxation": {"space_group": "P6/mmm", "cell": {"a": 2.998, "c": 3.056}, "sites": [["V", "1a", 0, 0, 0], ["B", "2d", "1/3", "2/3", 0.5]]}}, "measured": ["Measured at 295 K: a = 2.998 Å and c = 3.056 Å (Terlan et al., Acta Crystallographica B, 2015; COD 2107290). The relaxed volume is 1.8% smaller."], "notes_on_the_results": {"notes": ["Relaxed VB₂: space group P6/mmm, 3 atoms in the primitive cell, 7.79 Å³ per atom, 5.16 g/cm³", "Neighbours: V has 12 B at 2.29 Å and 8 V (6 at 2.99 and 2 at 3.02 Å). B has 3 B at 1.73 Å and 6 V at 2.29 Å.", "Formation energy: −0.751 eV per atom, from bcc V (space group Im-3m) and α-rhombohedral B (space group R-3m).", "Magnetism: no moments. No lower state came from starting with parallel or opposed spins.", "Band gap (rev-vdW-DF2): none, so it is a metal. The density of states at the Fermi level, averaged over about 0.1 eV, is 0.42 per eV per atom."]}, "run_times": {"this_calculation": ["VASP, rev-vdW-DF2 single point, 11 runs (light settings): from 11 s (3 atoms, 1,452 k-points) to 51 s (6 atoms, 648 k-points, spin-polarised) on 16 vCPUs (AMD EPYC), summing to 4.4 min.", "The learned potential PET-OMat, finite-difference Hessian to precondition DFT's relaxation, 2 runs (3 atoms): 11 s each on 4 vCPUs (AMD EPYC).", "VASP, rev-vdW-DF2 relaxation, 2 runs (3 atoms, 3 steps): 32 s (10×10×10 k-mesh) and 74 s (18×18×18 k-mesh) on 16 vCPUs.", "VASP, rev-vdW-DF2 single point with band energies (3 atoms, 13×13×13 k-mesh, bands at 340 k-points): 30 s on 16 vCPUs (AMD EPYC).", "Together these used 1.8 vCPU-hours."]}}